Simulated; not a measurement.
{"formula": "PdCu6Ga", "space_group": "P-6m2", "property": "relaxed structure and formation energy", "method": {"name": "r²SCAN", "program": "dft", "known_error": "On alloys and other crystals with few anions or none in our tests, it missed measured formation enthalpies by 0.05 eV per atom and volumes by 1.5% on average. Its competing phases and elements may have used any of our builds. Put on one zero, their energies agreed within 0.13 meV per atom in nine of ten, but about one magnetic run in fifty ended in another state."}, "notes": ["A learned potential took the relaxation's first steps, and DFT finished it. No distortion of lower symmetry was looked for, except any that an order of spins or orbitals brings, so the crystal may be unstable against one.", "The hull is built from a list of measured and predicted phases of these elements, in the same method. Most of those were relaxed by a learned potential and then loosely by DFT, which in a few left the potential's cell as it was.", "In our tests the cohesive energies of 22 transition metals missed by 0.4 eV per atom on average, and a compound carries its elements' errors in proportion.", "The states at the Fermi level are averaged over about 0.1 eV.", "A label such as Cu1 counts that element's sites, in the structure's order.", "The formation energy is relative to fcc Pd (ferromagnetic in r²SCAN, unlike the real metal; the moments lower that metal by about 10 meV per Pd atom), fcc Cu and α-Ga.", "Our list of phases has no other structure of this formula, so none was compared."], "structure": {"cell": {"a": 5.181, "c": 4.226}, "sites": [["Pd", "1a", 0, 0, 0], ["Cu", "3j", 0.5017, 0.4983, 0], ["Cu", "3k", 0.8295, 0.1705, 0.5], ["Ga", "1d", "1/3", "2/3", 0.5]], "relaxed_in": "r²SCAN", "before_relaxation": {"source": "a calculated one from the Alexandria database", "space_group": "P-6m2", "cell": {"a": 5.26, "c": 4.266}, "sites": [["Pd", "1a", 0, 0, 0], ["Cu", "3j", 0.5021, 0.4979, 0], ["Cu", "3k", 0.8297, 0.1703, 0.5], ["Ga", "1d", "1/3", "2/3", 0.5]]}}, "values": {"formation_energy_eV_per_atom": -0.099, "energy_above_hull_meV_per_atom": 65, "cohesive_energy_eV_per_atom": 3.89, "band_gap_eV": 0.0, "states_at_fermi_level_per_eV_per_atom": 0.28, "unenhanced_sommerfeld_coefficient_mJ_per_K2_per_mol_of_atoms": 0.66, "density_g_per_cm3": 9.42, "volume_Å3_per_atom": 12.28, "magnetic_order": "none", "dimensions_of_bonding": 3, "is_polar": false, "nearest_neighbours_Å": {"Cu–Cu": 2.53, "Cu–Ga": 2.59, "Pd–Cu": 2.59}, "neighbours": {"Pd": "12 Cu (6 at 2.59 and 6 at 2.61 Å) [anticuboctahedron]", "Cu1": "8 Cu (2 at 2.56, 4 at 2.57 and 2 at 2.62 Å), 2 Pd at 2.59 Å and 2 Ga at 2.60 Å [anticuboctahedron]", "Cu2": "8 Cu (2 at 2.53, 4 at 2.57 and 2 at 2.65 Å), 2 Ga at 2.59 Å and 2 Pd at 2.61 Å [anticuboctahedron]", "Ga": "12 Cu (6 at 2.59 and 6 at 2.60 Å) [anticuboctahedron]"}, "shortest_distances_of_other_pairs_Å": {"Pd–Ga": 3.66}, "lowest_mixture_of_other_formulas": [{"formula": "Cu", "share_of_atoms": 0.75}, {"formula": "PdGa", "space_group": "P2_13", "share_of_atoms": 0.25, "formation_energy_eV_per_atom": -0.656, "structure_is_from": "the Materials Project"}], "energy_above_that_mixture_meV_per_atom": 65}, "notes_on_the_results": {"notes": ["No lower state came from starting with parallel or opposed spins."]}, "run_times": {"relaxation_and_ground_state": ["The learned potential PET-MAD, first guess at the structure, which DFT may not use (8 atoms): 14 s on 4 vCPUs (AMD EPYC).", "r²SCAN single point, 10 runs: from 10 s (8 atoms, 441 k-points, light settings) to 44 s (16 atoms, 245 k-points, spin-polarised, light settings) on 4 vCPUs (AMD EPYC), summing to 2.8 min.", "r²SCAN single point, 2 runs (16 atoms, spin-polarised, light settings): 20 s (240 k-points) and 23 s (216 k-points) on 16 vCPUs (AMD EPYC).", "r²SCAN relaxation (8 atoms, 441 k-points, 5 steps): 19 s on 4 vCPUs (AMD EPYC).", "r²SCAN single point with band energies (8 atoms, 576 k-points, bands at 209 k-points): 36 s on 4 vCPUs (AMD EPYC).", "Together these used 27 vCPU-minutes."]}}